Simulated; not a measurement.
{"subject": "Diffusion of one Mn adatom at a close-packed step of Rh(100)", "series": ["Adatoms at a close-packed step of Rh(100), in which the adatom changes", "Mn adatoms at a close-packed step of metals' fcc (100) faces, in which the substrate's metal changes"], "substrate": "The cell has Rh₈₀ and one adatom, in 10.69 × 12.25 Å at 84°, and is 23.4 Å high. It was cut from the fcc crystal (a = 3.780 Å in PBEsol), with close-packed rows along x, and its lowest 40 atoms are held. The slab is the vicinal (9 1 1) face, whose straight steps have no kinks and lie only four or five rows apart. The clean slab was relaxed in each semilocal method, also from one random shake, which found nothing lower by over 0.02 eV. No other reconstruction was tried, whatever the real face does.", "method": {"PBEsol": "Plane-wave PAW in the DFT code, with a cutoff of 420 eV (the middle of a smooth one), 3 × 3 k-points centred on Γ, Gaussian smearing of 0.15 eV extrapolated to zero, and a dipole correction. Spin is collinear, with a free moment. Each site and saddle is converged to 0.03 eV/Å on DFT's own forces, and each saddle's DFT curvature along its path is negative or nearly zero, unless a doubt says otherwise. Forces had an SCF tolerance of 1e-6 eV an atom, which is looser than the default. Each energy had the default, and the program's search for lower electronic states. In a magnetic slab that search keeps the order of the slab's moments.", "r²SCAN+rVV10": "Converged in the same way at its own lattice constant (+0.2%), with a cutoff of 510 eV. Its points began at PBEsol's, and it had no search of its own for other sites or paths.", "RPBE": "Converged in the same way at its own lattice constant (+1.9%), with a cutoff of 420 eV. Its points began at PBEsol's, and it had no search of its own for other sites or paths.", "search": "The learned potential PET-OMat-S v1.0.0, corrected to this case's 35 PBEsol points, proposed the structures. From 23 unlike places it found 4 sites and traced 6 paths between sites, and 1 exchange with one surface atom, of which DFT followed the lowest if it came within about 0.6 eV of the hops. Every energy here is DFT's, but which sites a saddle joins, and the stability of each point in other directions, rest on that corrected potential.", "left_out": "The energies have no zero-point or thermal part, and no spin–orbit coupling. The cell is neutral, and the surface has no defects but those named."}, "known_errors": ["Against 5 measured barriers along steps, r²SCAN+rVV10's median error is 35% (0.27 eV), and against 10 measured Ehrlich–Schwoebel barriers it is 0.15 eV (120% of their mean size), with 0.68 eV the worst. PBEsol's are 39% and 136%, and RPBE's 30% and 98%. Always guessing the median measured value would err by 18% and 0.05 eV (44%), so both miss our marks. It was noticed afterwards that one measured descent probably counts from a trap at the step's brink. Counted so, r²SCAN+rVV10's median error falls to 0.10 eV (85%), which still misses. Real steps have kinks, at which descent can be easier. On flat faces, mostly of metals, r²SCAN+rVV10's barriers have a median error of 26% against 87 measurements, which misses our mark of 20%.", "Against 26 measured adsorption energies of metal atoms, nearly all on metals, r²SCAN+rVV10's median error is 26% (0.53 eV; always guessing the measured median gives 15%), and it binds too strongly in 21. That misses our mark of 10%.", "A harder search from other starts, begun on another potential, was made for 7 random cases of this sort (1 slower one had not ended, and may do worse). It changed none of 27 barriers by over 0.03 eV, and 1 more had a value in only one of the searches. Rearranged structures are only met by chance, and it met one over 0.1 eV below the usual search's lowest in none of those cases.", "In 4 random cases at steps, one more layer with a finer k-mesh and more vacuum changed barriers by a mean of 0.02 eV (4% of their mean size) and at most 0.05 eV, and adsorption energies by a mean of 0.01 eV (1% or less of their mean size) and at most 0.01 eV. It changed one case's Ehrlich–Schwoebel barriers by more, from +0.09 to -0.06 eV by a hop, and from -0.07 to -0.16 by exchange. Wider terraces weren't tried. "], "meanings": "An adsorption energy is from the clean slab and the free atom, and is negative where the atom binds. The terrace's hop runs along the step, between the first and second rows behind the edge's own. A barrier for descending counts from the lowest site at the brink, or from the terrace's if the brink has none. An Ehrlich–Schwoebel barrier is the descent's saddle less that of the terrace's hop. In an exchange the adatom takes the place of an atom of the edge, and pushes it out to the step's foot. Exchange on the terrace and along the foot isn't covered, though on some (100) faces it is the terrace's easier move.", "doubts": ["Some of these results are doubtful; see the notes after them."], "energies_eV": {"barrier for hopping on the terrace": {"PBEsol": 0.726, "r²SCAN+rVV10": 0.652, "RPBE": 0.605}, "barrier for hopping along the step's foot": {"PBEsol": 0.535, "r²SCAN+rVV10": 0.466, "RPBE": 0.443}, "barrier for descending by a hop": {"PBEsol": 1.116, "r²SCAN+rVV10": 1.05, "RPBE": 0.924}, "Ehrlich–Schwoebel barrier, by a hop": {"PBEsol": 0.479, "r²SCAN+rVV10": 0.507, "RPBE": 0.396}, "barrier for descending by exchange": {"PBEsol": 1.147, "r²SCAN+rVV10": 1.239, "RPBE": 1.036}, "Ehrlich–Schwoebel barrier, by exchange": {"PBEsol": 0.51, "r²SCAN+rVV10": 0.696, "RPBE": 0.509}, "energy at the step's foot, from the terrace": {"PBEsol": -0.444, "r²SCAN+rVV10": -0.423, "RPBE": -0.36}, "adsorption energy at the step's foot": {"PBEsol": -4.966, "r²SCAN+rVV10": -4.656, "RPBE": -3.884}}, "agreement_between_methods": ["The barrier for hopping along the step's foot spans 0.092 eV among these 3 methods, or 19% of their mean size.", "The adsorption energy at the step's foot spans 1.082 eV among these 3 methods, or 24% of their mean size.", "Of descent by a hop and descent by exchange, descent by a hop is lower in PBEsol, r²SCAN+rVV10 and RPBE.", "They agree on the sign of each energy that more than one of them gives."], "rates_per_second": {"about": "At 25, 100, 250 and 400 °C, for crossing one copy of that saddle from the site that its barrier counts from, by transition-state theory with no tunnelling or recrossing. Every method takes PBEsol's prefactors, which treat the adatom alone, on a held slab, as a quantum harmonic oscillator. The prefactors haven't been checked against measurements, and an error of 0.1 eV in a barrier changes a rate 49-fold at 25 °C and 5.6-fold at 400 °C.", "hopping on the terrace": {"prefactor": "3.6e12, 3.5e12, 3.5e12, 3.5e12 (from vibrations of 3.9, 4.0 and 5.3 THz at the site, and 3.9 and 6.0 THz across the saddle)", "PBEsol": "1.9e0, 5.6e2, 3.6e5, 1.3e7", "r²SCAN+rVV10": "3.4e1, 5.5e3, 1.9e6, 4.6e7", "RPBE": "2.1e2, 2.4e4, 5.3e6, 1.0e8", "fastest_over_slowest": "1.1e2, 43, 15, 8.1"}, "hopping along the step's foot": {"prefactor": "4.4e12, 4.3e12, 4.3e12, 4.3e12 (from vibrations of 3.8, 4.2 and 5.4 THz at the site, and 3.2 and 6.2 THz across the saddle)", "PBEsol": "3.9e3, 2.6e5, 3.0e7, 4.3e8", "r²SCAN+rVV10": "5.8e4, 2.2e6, 1.4e8, 1.4e9", "RPBE": "1.4e5, 4.5e6, 2.3e8, 2.1e9", "fastest_over_slowest": "36, 17, 7.7, 4.9"}, "descending by a hop": {"prefactor": "4.0e12, 4.0e12, 4.0e12, 4.0e12 (from vibrations of 3.9, 3.9 and 5.4 THz at the site, and 3.5 and 5.8 THz across the saddle)", "PBEsol": "5.5e-7, 3.4e-3, 7.1e1, 1.8e4", "r²SCAN+rVV10": "7.2e-6, 2.7e-2, 3.1e2, 5.5e4", "RPBE": "9.7e-4, 1.3e0, 5.0e3, 4.8e5", "fastest_over_slowest": "1.8e3, 3.9e2, 71, 27"}, "descending by exchange": {"prefactor": "3.6e12, 3.5e12, 3.5e12, 3.5e12 (assumed to be that for hopping on the terrace, so these rates may be tenfold off or more)", "PBEsol": "1.5e-7, 1.1e-3, 3.2e1, 9.1e3", "r²SCAN+rVV10": "4.1e-9, 6.5e-5, 4.1e0, 1.9e3", "RPBE": "1.1e-5, 3.6e-2, 3.7e2, 6.2e4", "fastest_over_slowest": "2.7e3, 5.5e2, 90, 33"}}, "sites_and_saddles_in_PBEsol": {"terrace site": {"nearest_neighbours_A": "4 Rh at 2.49", "distance_beyond_the_edge's_row_A": -3.94, "height_over_the_edge's_row_A": 1.69, "most_displaced_atom_of_the_slab": "Rh, by 0.04 Å", "adatom's_Bader_charge_e": 0.62, "adatom's_Hirshfeld_moment_muB": 3.99, "cell's_moment_muB": 3.39, "change_in_the_work_function_eV": -0.34, "atoms_around_the_adatom_A": "Mn 0.00 0.00 0.00; Rh -1.35 1.56 -1.38; Rh -1.35 -1.10 -1.78; Rh 1.35 -1.10 -1.78; Rh 1.36 1.56 -1.38; Rh 0.00 0.49 -3.39"}, "saddle on the terrace": {"energy_over_the_terrace_site_eV": 0.726, "nearest_neighbours_A": "2 Rh at 2.36", "distance_beyond_the_edge's_row_A": -3.95, "height_over_the_edge's_row_A": 1.96, "most_displaced_atom_of_the_slab": "Rh, by 0.07 Å", "adatom's_Bader_charge_e": 0.6, "adatom's_Hirshfeld_moment_muB": 4.3, "cell's_moment_muB": 3.92, "change_in_the_work_function_eV": -0.5, "adatom's_rough_share_of_the_motion_along_the_path": 0.98, "atoms_around_the_adatom_A": "Mn 0.00 0.00 0.00; Rh 0.00 -1.10 -2.09; Rh 0.00 1.66 -1.69; Rh 2.66 -1.04 -2.05; Rh -2.66 -1.04 -2.05; Rh 2.67 1.59 -1.67; Rh -2.67 1.60 -1.67; Rh 1.34 0.53 -3.67; Rh -1.34 0.53 -3.67"}, "site at the brink": {"energy_over_the_terrace_site_eV": 0.089, "nearest_neighbours_A": "1 Rh at 2.48, 1 Rh at 2.49, 2 Rh at 2.52", "distance_beyond_the_edge's_row_A": -1.3, "height_over_the_edge's_row_A": 1.68, "most_displaced_atom_of_the_slab": "Rh, by 0.04 Å", "adatom's_Bader_charge_e": 0.6, "adatom's_Hirshfeld_moment_muB": 4.04, "cell's_moment_muB": 3.52, "change_in_the_work_function_eV": -0.36, "atoms_around_the_adatom_A": "Mn 0.00 0.00 0.00; Rh -1.35 -1.08 -1.79; Rh 1.36 -1.08 -1.79; Rh -1.34 1.57 -1.44; Rh 1.35 1.56 -1.44; Rh 0.01 0.52 -3.41"}, "saddle of the descent by a hop": {"energy_over_the_terrace_site_eV": 1.205, "nearest_neighbours_A": "2 Rh at 2.37", "distance_beyond_the_edge's_row_A": 0.73, "height_over_the_edge's_row_A": 1.81, "most_displaced_atom_of_the_slab": "Rh, by 0.05 Å", "adatom's_Bader_charge_e": 0.56, "adatom's_Hirshfeld_moment_muB": 4.39, "cell's_moment_muB": 4.03, "change_in_the_work_function_eV": -0.58, "adatom's_rough_share_of_the_motion_along_the_path": 0.99, "atoms_around_the_adatom_A": "Mn 0.00 0.00 0.00; Rh 1.37 -0.42 -1.89; Rh -1.38 -0.42 -1.88; Rh 0.00 1.23 -3.34; Rh 1.34 -3.05 -2.25; Rh -1.34 -3.05 -2.25; Rh 0.00 -1.47 -3.86"}, "saddle of the descent by exchange": {"energy_over_the_terrace_site_eV": 1.236, "nearest_neighbours_A": "1 Rh at 2.25, 1 Rh at 2.26, 1 Rh at 2.38, 1 Rh at 2.64", "distance_beyond_the_edge's_row_A": -0.95, "height_over_the_edge's_row_A": 1.02, "most_displaced_atom_of_the_slab": "Rh, by 1.00 Å, with its neighbours 1 Mn at 2.25, 1 Rh at 2.49, 1 Rh at 2.56, 1 Rh at 2.65 Å", "adatom's_Bader_charge_e": 0.59, "adatom's_Hirshfeld_moment_muB": 3.2, "cell's_moment_muB": 2.66, "change_in_the_work_function_eV": -0.14, "adatom's_rough_share_of_the_motion_along_the_path": 0.47, "atoms_around_the_adatom_A": "Mn 0.00 0.00 0.00; Rh -1.00 1.97 -0.41; Rh -0.93 -1.68 -1.20; Rh 1.91 1.15 -0.83; Rh 1.82 -1.52 -1.18; Rh 0.46 0.07 -2.77; Rh -2.17 0.07 -2.78; Rh 0.49 2.74 -2.34; Rh -3.48 1.14 -0.84; Rh -3.54 -1.51 -1.23; Rh 0.48 -2.58 -3.22"}, "site at the step's foot": {"energy_over_the_terrace_site_eV": -0.444, "nearest_neighbours_A": "1 Rh at 2.49, 1 Rh at 2.50, 2 Rh at 2.56, 1 Rh at 2.67", "distance_beyond_the_edge's_row_A": 2.68, "height_over_the_edge's_row_A": -0.08, "most_displaced_atom_of_the_slab": "Rh, by 0.03 Å", "adatom's_Bader_charge_e": 0.67, "adatom's_Hirshfeld_moment_muB": 3.94, "cell's_moment_muB": 3.28, "change_in_the_work_function_eV": -0.19, "atoms_around_the_adatom_A": "Mn 0.00 0.00 0.00; Rh 1.36 -1.02 -1.82; Rh -1.38 -1.02 -1.82; Rh 1.33 1.62 -1.47; Rh -1.35 1.61 -1.47; Rh -0.01 -2.65 -0.32; Rh -0.01 0.58 -3.50; Rh 2.67 -2.67 -0.33; Rh -2.69 -2.67 -0.33"}, "saddle along the step's foot": {"energy_over_the_terrace_site_eV": 0.091, "nearest_neighbours_A": "1 Rh at 2.36, 1 Rh at 2.58, 1 Rh at 2.74, 1 Rh at 2.75", "distance_beyond_the_edge's_row_A": 2.44, "height_over_the_edge's_row_A": 0.26, "most_displaced_atom_of_the_slab": "Rh, by 0.14 Å", "adatom's_Bader_charge_e": 0.66, "adatom's_Hirshfeld_moment_muB": 4.22, "cell's_moment_muB": 3.97, "change_in_the_work_function_eV": -0.25, "adatom's_rough_share_of_the_motion_along_the_path": 0.98, "atoms_around_the_adatom_A": "Mn 0.00 0.00 0.00; Rh 0.00 -0.75 -2.24; Rh 0.00 1.89 -1.76; Rh 1.32 -2.33 -0.60; Rh -1.33 -2.33 -0.60; Rh 2.68 -0.70 -2.09; Rh -2.68 -0.70 -2.09; Rh 2.66 1.90 -1.77; Rh -2.67 1.90 -1.77; Rh 1.34 0.88 -3.80; Rh -1.35 0.88 -3.80"}}, "clean_surface": {"work_function_eV": {"PBEsol": 5.1, "r²SCAN+rVV10": 5.05, "RPBE": 4.79}, "largest_Hirshfeld_moment_of_an_atom_muB": {"PBEsol": 0.0, "r²SCAN+rVV10": 0.63, "RPBE": 0.0}}, "free_atom": {"moment_muB": {"PBEsol": 5.0, "r²SCAN+rVV10": 5.0, "RPBE": 5.0}}, "notes_on_the_results": {"doubts": ["For the saddle of the descent by exchange, the program warned in r²SCAN+rVV10 that a lower magnetic order may exist.", "For the terrace site, saddle on the terrace, site at the brink, saddle of the descent by a hop, saddle of the descent by exchange, site at the step's foot, saddle along the step's foot and clean slab, the program warned in r²SCAN+rVV10 that it couldn't confirm the electronic state as the lowest.", "The clean slab is magnetic in r²SCAN+rVV10 (up to 0.63 μB on an atom), but not in PBEsol and RPBE. That magnetism may be an error of the functional, which its values then carry."]}, "run_times": ["r²SCAN+rVV10 relaxation of a bulk metal in the DFT code (1 atoms): 9 s on 8 vCPUs (AMD EPYC).", "r²SCAN+rVV10 relaxation of a clean slab (80 atoms): 2,379 s on 16 vCPUs (AMD EPYC).", "PBEsol relaxation of a bulk metal in the DFT code (1 atoms): 8 s on 8 vCPUs (AMD EPYC).", "PBEsol relaxation of a clean slab, 2 runs (80 atoms): 96 to 329 s each on 16 vCPUs (AMD EPYC).", "search for sites and paths on the learned potential PET-OMat-S v1.0.0 (81 atoms): 211 s on 8 vCPUs (AMD EPYC).", "PBEsol single points that steer the search in the DFT code, 8 runs (81 atoms): 14 to 16 s each on one H100.", "search for sites and paths on the learned potential PET-OMat-S v1.0.0, corrected to the DFT points so far, 3 runs (81 atoms): 186 to 212 s each on 8 vCPUs (Intel Xeon).", "PBEsol points that settle a minimum, and its search for lower states, in the DFT code, 3 runs (81 atoms): 29 to 32 s each on one H100.", "PBEsol points that settle a saddle, and its search for lower states, in the DFT code, 4 runs (81 atoms): 34 to 86 s each on one H100.", "PBEsol single point of a clean slab, with the search for lower states, in the DFT code (80 atoms): 294 s on 16 vCPUs (AMD EPYC).", "PBEsol states of a free atom in the DFT code (1 atoms): 10 s on 8 vCPUs (AMD EPYC).", "PBEsol single points for the adatom's vibrations in the DFT code, 6 runs (81 atoms): 30 to 41 s each on one H100.", "r²SCAN+rVV10 single point of a clean slab, with the search for lower states, in the DFT code (80 atoms): 6,052 s on 16 vCPUs (Intel Xeon).", "r²SCAN+rVV10 states of a free atom in the DFT code (1 atoms): 39 s on 8 vCPUs (AMD EPYC).", "r²SCAN+rVV10 points that settle a minimum, and its search for lower states, in the DFT code, 3 runs (81 atoms): 117 to 299 s each on one H100.", "r²SCAN+rVV10 points that settle a saddle, and its search for lower states, in the DFT code, 4 runs (81 atoms): 158 to 243 s each on one H100.", "RPBE relaxation of a bulk metal in the DFT code (1 atoms): 8 s on 8 vCPUs (AMD EPYC).", "RPBE relaxation of a clean slab, 2 runs (80 atoms): 199 to 441 s each on 16 vCPUs (AMD EPYC).", "RPBE single point of a clean slab, with the search for lower states, in the DFT code (80 atoms): 369 s on 16 vCPUs (AMD EPYC).", "RPBE states of a free atom in the DFT code (1 atoms): 13 s on 8 vCPUs (AMD EPYC).", "RPBE points that settle a minimum, and its search for lower states, in the DFT code, 3 runs (81 atoms): 38 to 53 s each on one H100.", "RPBE points that settle a saddle, and its search for lower states, in the DFT code, 4 runs (81 atoms): 33 to 43 s each on one H100."]}